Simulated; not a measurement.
{"formula": "K2Ge2Se5", "space_group": "P2_1/m", "property": "effective masses", "method": {"name": "r²SCAN+rVV10 without spin–orbit coupling or phonons, as the bare bands' conductivity masses, averaged over each edge's carriers at 300 K", "program": "The DFT code and BoltzTraP2 26.3.1", "known_error": "In our tests against HSE06 with spin–orbit coupling, r²SCAN's mean masses were 8% off for the electrons of 12 semiconductors and 13% off for the holes of nine, which were mostly too light."}, "notes": ["A carrier's mass is the harmonic mean over directions.", "The distance to the next band is the least at one k-point, among the states within 0.1 eV of the edge.", "Coordinates of k are in the reciprocal axes of the conventional cell.", "The remaining notes are on the crystal's structure and ground state.", "The gap in r²SCAN+rVV10 is typically 20 to 30% too narrow, by our tests."], "caution": "The crystal's structure or ground state is in some doubt; see the notes after the results.", "structure": {"cell": {"a": 9.854, "b": 11.677, "c": 9.884, "beta": 91.43}, "sites": [["K", "2e", 0.0806, 0.25, 0.4281], ["K", "2e", 0.4285, 0.25, 0.0854], ["K", "4f", 0.3442, 0.0006, 0.6575], ["Ge", "2e", 0.0841, 0.25, 0.8192], ["Ge", "2e", 0.8175, 0.25, 0.0816], ["Ge", "4f", 0.2454, 0.5863, 0.2471], ["Se", "2e", 0.0553, 0.25, 0.0559], ["Se", "2e", 0.3093, 0.25, 0.7734], ["Se", "2e", 0.6508, 0.25, 0.6481], ["Se", "2e", 0.7684, 0.25, 0.3055], ["Se", "4f", -0.008, 0.0821, 0.7134], ["Se", "4f", 0.2874, 0.5819, 0.011], ["Se", "4f", 0.3368, 0.0766, 0.3393]], "relaxed_in": "r²SCAN+rVV10", "starting_structure": "a measured one from the Crystallography Open Database"}, "values": {"electron_mass_mₑ": 0.59, "electron_masses_by_direction_mₑ": {"along b": 0.46, "at 4° from [101]": 0.66, "at 5° from [10−1]": 0.71}, "electron_density_of_states_mass_mₑ": 0.59, "effective_density_of_conduction_states_at_300_K_per_cm3": 1.1e+19, "conduction_bottom_at": "Γ", "distance_to_the_next_conduction_band_eV": 0.22, "hole_mass_mₑ": 2.6, "hole_masses_by_direction_mₑ": {"along b": 0.99, "at 15° from [101]": 14, "at 15° from [10−1]": 18}, "hole_density_of_states_mass_mₑ": 5.8, "effective_density_of_valence_states_at_300_K_per_cm3": 3.5e+20, "valence_top_at": "zone-boundary point k = (0.5, 0, 0)", "distance_to_the_next_valence_band_eV": 0.0}, "ground_state": {"method": "r²SCAN+rVV10", "program": "dft", "energy_above_hull_meV_per_atom": 0, "magnetic_order": "none"}, "notes_on_the_results": {"notes": ["The valence band comes within 0.02 eV of its top at Γ too.", "The remaining notes are on the crystal's structure and ground state.", "The crystal's relaxation moved far from the starting structure."]}, "run_times": {"this_property": ["r²SCAN+rVV10 single point with band energies, 7 runs (36 atoms, 8 k-points): from 18 s (bands at 1 k-point) to 4.8 min (bands at 256 k-points) on 16 vCPUs (Intel Xeon), summing to 19 min.", "BoltzTraP2, band interpolation and Boltzmann transport (36 atoms, 19 bands, 443 irreducible k-points): 9 s on 4 vCPUs (AMD EPYC).", "Together these used 5.2 vCPU-hours."]}}